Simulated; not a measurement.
{"material": "amorphous Sc₀.₈Ta₀.₂O₁.₇ on InSb", "family": "amorphous insulators on silicon, germanium and other cubic channels", "design": {"channel": "InSb", "host": "Sc", "guest": "Ta", "share": 0.2, "nitrogen": 0}, "what": "one periodic stack of amorphous Sc₀.₈Ta₀.₂O₁.₇ and InSb(001), with two interfaces", "formula": "In48Sc53Ta13O124Sb40", "method": "A stack is periodic, with two abrupt interfaces on InSb(001), and has no native oxide, interlayer, hydrogen or fixed charge. Both of the channel's faces end in In. The insulator has just enough extra anions to take the electrons of the faces' cut bonds. The insulator was melted and quenched between the faces by the learned potential PET-MAD, with every mass set to 25 u, under restraints that keep the channel whole, its back bonds free of anions, the anions apart and the film unpolarised. Then r²SCAN relaxed it for up to about eight steps at one k-point, with the channel's inner planes held, and lined up the two sides by the potentials at their atoms. The insulator's edges are medians over 6 cells of the glass alone, which PET-MAD quenched and r²SCAN relaxed. They are from PBE0 with 1/ε∞ of exact exchange, in one snapshot of PET-MAD's zero-point and 300 K vibrations. The channel's edges are HSE06's at r²SCAN's lattice, with the valence edge raised as spin–orbit coupling raises r²SCAN's. The code is our DFT code, but for the channel's lattice and spin–orbit shift and the glass's ε∞, which are VASP's.", "check_against_measurements": {"summary": "This method failed its check, against internal photoemission from one group on 12 channels and photoemission from seven groups on silicon. Between channels, a change in the insulator's conduction edge over the channel's valence edge was 0.68 eV off (root mean square), where 0.5 was allowed and predicting no change gives 0.70. A change of insulator was 0.69 eV off for electrons, against 0.64, and 0.87 for holes, against 0.92. Without silica, both were about twice as far off as predicting no change. Against internal photoemission, the conduction edges of insulators other than silica lay 0.5 eV too low on silicon, on average, and 0.5 eV too high on germanium. Barriers for holes were 0.7 eV too high on average, and Al₂O₃'s and HfO₂'s on silicon 0.9 to 2.3 eV too high. Nine of the alloy channels weren't compared, SiGe among them. The channel's gap, which the barrier for electrons subtracts, is unchecked, as are the density, the permittivity and the bonds.", "properties": {}}, "caveats": ["The potential feels no long-range field, and it sets where the ions near the interface end up, and so the interface's dipole. Melting eight pairs again in r²SCAN moved their mean barriers by up to 0.7 eV, and the standard errors leave that out.", "A stack has a gap if r²SCAN gives it over 0.3 eV at its one k-point. The others are averaged in, and the mean is unsound if they are the majority.", "By our own rule, a cell is partly crystallised if its cations' strongest Bragg peak is over half a perfect crystal's. Glassy ones have 0.15 to 0.4 of it, and some lie between.", "The hybrid's gaps of these glasses can miss those of real films by about 2 eV either way. Silica's is 9.9 eV against a measured 8.9 (Afanas'ev and Stesmans, 2000)."], "caution": "Some of these results are doubtful; see the notes after them.", "this_stack": {"electron_barrier_ev": 2.624, "hole_barrier_ev": 3.137, "r2scan_gap_at_one_k_point_ev": 1.073}, "mean_of_all_stacks": {"electron_barrier_ev": 3.161, "hole_barrier_ev": 2.598, "percent_with_a_gap": 100.0}, "partly_crystallised": false, "strongest_bragg_peak_of_the_cations": 0.208, "mean_atom_of_the_channel_faces": {"bonds_to_insulator_anions": 2.438, "bonds_to_insulator_cations": 0.438, "bonds_along_the_face": 0.0, "share_with_under_four_bonds": 0.0}, "largest_force_left_ev_angstrom": 0.062, "quench_ps": 14.4, "structure_from_learned_potential": {"lattice_angstrom": [[13.113, 0.0, 0.0], [0.0, 13.113, 0.0], [0.0, 0.0, 33.273]], "sites_fractional": [["In", 0.0041, 0.9796, 0.5005], ["In", 0.2695, 0.269, 0.4881], ["In", 0.9755, 0.4706, 0.4836], ["In", 0.299, 0.7755, 0.4845], ["In", 0.4912, 0.0176, 0.4987], ["In", 0.7143, 0.1964, 0.4893], ["In", 0.4936, 0.4611, 0.5132], ["In", 0.7767, 0.7798, 0.4841], ["Sb", 0.1323, 0.3772, 0.4385], ["Sb", 0.3792, 0.1295, 0.4414], ["Sb", 0.1352, 0.877, 0.4455], ["Sb", 0.3992, 0.6103, 0.4489], ["Sb", 0.6182, 0.3673, 0.4494], ["Sb", 0.8823, 0.1128, 0.4462], ["Sb", 0.6193, 0.8846, 0.4445], ["Sb", 0.8782, 0.6272, 0.439], ["In", 0.9958, 0.2456, 0.3949], ["In", 0.2513, 0.0024, 0.3938], ["In", 0.0077, 0.756, 0.3936], ["In", 0.2612, 0.5111, 0.3946], ["In", 0.5035, 0.2552, 0.3932], ["In", 0.7515, 0.9994, 0.395], ["In", 0.5045, 0.7491, 0.3961], ["In", 0.7429, 0.4944, 0.3955], ["Sb", 0.125, 0.125, 0.3448], ["Sb", 0.375, 0.375, 0.3448], ["Sb", 0.125, 0.625, 0.3448], ["Sb", 0.375, 0.875, 0.3448], ["Sb", 0.625, 0.125, 0.3448], ["Sb", 0.875, 0.375, 0.3448], ["Sb", 0.625, 0.625, 0.3448], ["Sb", 0.875, 0.875, 0.3448], ["In", 0.0, 0.0, 0.2956], ["In", 0.25, 0.25, 0.2956], ["In", 0.0, 0.5, 0.2956], ["In", 0.25, 0.75, 0.2956], ["In", 0.5, 0.0, 0.2956], ["In", 0.75, 0.25, 0.2956], ["In", 0.5, 0.5, 0.2956], ["In", 0.75, 0.75, 0.2956], ["Sb", 0.125, 0.375, 0.2463], ["Sb", 0.375, 0.125, 0.2463], ["Sb", 0.125, 0.875, 0.2463], ["Sb", 0.375, 0.625, 0.2463], ["Sb", 0.625, 0.375, 0.2463], ["Sb", 0.875, 0.125, 0.2463], ["Sb", 0.625, 0.875, 0.2463], ["Sb", 0.875, 0.625, 0.2463], ["In", 0.0, 0.25, 0.1971], ["In", 0.25, 0.0, 0.1971], ["In", 0.0, 0.75, 0.1971], ["In", 0.25, 0.5, 0.1971], ["In", 0.5, 0.25, 0.1971], ["In", 0.75, 0.0, 0.1971], ["In", 0.5, 0.75, 0.1971], ["In", 0.75, 0.5, 0.1971], ["Sb", 0.125, 0.125, 0.1478], ["Sb", 0.375, 0.375, 0.1478], ["Sb", 0.125, 0.625, 0.1478], ["Sb", 0.375, 0.875, 0.1478], ["Sb", 0.625, 0.125, 0.1478], ["Sb", 0.875, 0.375, 0.1478], ["Sb", 0.625, 0.625, 0.1478], ["Sb", 0.875, 0.875, 0.1478], ["In", 0.0053, 0.9943, 0.0973], ["In", 0.2492, 0.2508, 0.0993], ["In", 0.0035, 0.4985, 0.0978], ["In", 0.2498, 0.752, 0.0952], ["In", 0.5034, 0.9966, 0.0974], ["In", 0.747, 0.2486, 0.0972], ["In", 0.5102, 0.4939, 0.0948], ["In", 0.753, 0.7436, 0.0974], ["Sb", 0.132, 0.377, 0.0494], ["Sb", 0.3642, 0.1192, 0.0502], ["Sb", 0.1237, 0.873, 0.0424], ["Sb", 0.3818, 0.628, 0.0456], ["Sb", 0.6178, 0.3547, 0.0431], ["Sb", 0.8715, 0.1135, 0.0509], ["Sb", 0.6301, 0.8703, 0.0483], ["Sb", 0.8781, 0.6159, 0.0463], ["In", 0.007, 0.2369, 0.0075], ["In", 0.2191, 0.0341, 0.9954], ["In", 0.9867, 0.7508, 0.9936], ["In", 0.2556, 0.5034, 0.9983], ["In", 0.4388, 0.2588, 0.9939], ["In", 0.7781, 0.9675, 0.9968], ["In", 0.4958, 0.7612, 0.9944], ["In", 0.7906, 0.4445, 0.0041], ["O", 0.4633, 0.1973, 0.8617], ["O", 0.9892, 0.3389, 0.5215], ["O", 0.3376, 0.2053, 0.946], ["O", 0.1759, 0.8576, 0.8649], ["O", 0.2497, 0.2067, 0.8747], ["Sc", 0.4441, 0.8911, 0.8273], ["Sc", 0.2537, 0.7399, 0.8333], ["O", 0.3745, 0.7841, 0.8639], ["O", 0.7886, 0.7712, 0.7907], ["Sc", 0.2597, 0.2352, 0.6641], ["O", 0.1253, 0.0574, 0.7104], ["O", 0.5211, 0.355, 0.7251], ["O", 0.9078, 0.404, 0.8061], ["O", 0.4118, 0.623, 0.6425], ["Sc", 0.8389, 0.8471, 0.7392], ["Sc", 0.9774, 0.8387, 0.6585], ["O", 0.6553, 0.1767, 0.7953], ["O", 0.2673, 0.0029, 0.9367], ["Ta", 0.1169, 0.6105, 0.924], ["O", 0.5141, 0.0834, 0.7243], ["Sc", 0.3085, 0.87, 0.9103], ["O", 0.8549, 0.211, 0.7576], ["Sc", 0.3259, 0.8177, 0.7443], ["O", 0.9831, 0.7534, 0.7574], ["Sc", 0.2081, 0.9562, 0.6806], ["O", 0.7134, 0.5148, 0.9555], ["O", 0.3402, 0.1853, 0.7114], ["O", 0.7177, 0.3752, 0.7349], ["Sc", 0.5818, 0.4675, 0.7728], ["Sc", 0.3053, 0.6392, 0.5951], ["O", 0.9097, 0.3533, 0.6861], ["O", 0.7606, 0.4331, 0.5961], ["O", 0.1565, 0.6803, 0.5988], ["Ta", 0.7631, 0.5774, 0.5657], ["O", 0.6971, 0.9875, 0.8179], ["Sc", 0.6499, 0.4436, 0.6838], ["O", 0.297, 0.0755, 0.6444], ["Sc", 0.6434, 0.1621, 0.6555], ["O", 0.3986, 0.0872, 0.5535], ["Ta", 0.2837, 0.1193, 0.5802], ["O", 0.5161, 0.3638, 0.5671], ["Sc", 0.3418, 0.5498, 0.8866], ["O", 0.1218, 0.5141, 0.8032], ["O", 0.0403, 0.4943, 0.6481], ["Sc", 0.433, 0.5124, 0.6859], ["Sc", 0.8425, 0.1227, 0.9003], ["Sc", 0.8812, 0.8378, 0.9125], ["O", 0.1295, 0.3184, 0.6734], ["Sc", 0.5442, 0.699, 0.7459], ["O", 0.128, 0.6085, 0.9799], ["O", 0.1, 0.1287, 0.9741], ["O", 0.7493, 0.9691, 0.7253], ["O", 0.0283, 0.7251, 0.9288], ["O", 0.7329, 0.8469, 0.8964], ["Sc", 0.0547, 0.2311, 0.5588], ["O", 0.5354, 0.4624, 0.6431], ["O", 0.3323, 0.985, 0.8656], ["O", 0.5305, 0.0123, 0.895], ["O", 0.617, 0.7975, 0.647], ["O", 0.1144, 0.9058, 0.6367], ["Sc", 0.1768, 0.831, 0.5856], ["O", 0.8309, 0.8008, 0.6805], ["O", 0.2772, 0.321, 0.7982], ["Sc", 0.7617, 0.0748, 0.7735], ["Sc", 0.7241, 0.6929, 0.6718], ["O", 0.4886, 0.3961, 0.8125], ["O", 0.9498, 0.312, 0.6014], ["O", 0.0925, 0.9487, 0.7921], ["O", 0.3324, 0.5986, 0.8277], ["O", 0.6079, 0.7212, 0.9477], ["O", 0.0608, 0.3185, 0.8388], ["O", 0.8321, 0.6882, 0.9348], ["Sc", 0.5778, 0.8565, 0.9145], ["O", 0.4305, 0.8346, 0.9441], ["Sc", 0.2742, 0.3388, 0.9267], ["O", 0.9145, 0.3612, 0.9773], ["Sc", 0.3681, 0.3868, 0.581], ["Sc", 0.3678, 0.1141, 0.9016], ["O", 0.4029, 0.8865, 0.5063], ["O", 0.0989, 0.1635, 0.6152], ["O", 0.721, 0.5917, 0.8707], ["O", 0.5463, 0.9216, 0.5719], ["O", 0.0466, 0.1571, 0.7797], ["O", 0.3264, 0.8199, 0.6177], ["O", 0.3454, 0.3746, 0.5225], ["O", 0.312, 0.383, 0.6837], ["O", 0.5714, 0.8113, 0.8521], ["Ta", 0.4253, 0.0635, 0.6787], ["O", 0.944, 0.7632, 0.6077], ["O", 0.4935, 0.1605, 0.6484], ["O", 0.8554, 0.4049, 0.8829], ["O", 0.9174, 0.5792, 0.8323], ["O", 0.6872, 0.1395, 0.8856], ["O", 0.3511, 0.3939, 0.8764], ["Sc", 0.109, 0.1644, 0.9158], ["Sc", 0.6429, 0.7944, 0.5862], ["O", 0.9, 0.992, 0.78], ["O", 0.8908, 0.5702, 0.599], ["O", 0.8793, 0.1313, 0.839], ["Sc", 0.3809, 0.0816, 0.7655], ["O", 0.9546, 0.9484, 0.7086], ["Ta", 0.7982, 0.4872, 0.8436], ["O", 0.4289, 0.7473, 0.7078], ["O", 0.913, 0.991, 0.8982], ["O", 0.438, 0.2223, 0.7802], ["O", 0.2845, 0.7553, 0.5472], ["O", 0.0369, 0.7032, 0.6744], ["O", 0.046, 0.5016, 0.8923], ["Ta", 0.6258, 0.0837, 0.9333], ["O", 0.9615, 0.2114, 0.9129], ["O", 0.6262, 0.5414, 0.5476], ["O", 0.1938, 0.8265, 0.7111], ["O", 0.2185, 0.669, 0.8913], ["Sc", 0.4502, 0.7773, 0.6497], ["O", 0.2042, 0.1962, 0.5405], ["O", 0.9199, 0.9681, 0.6226], ["Sc", 0.1088, 0.7065, 0.7262], ["Sc", 0.7195, 0.8491, 0.8365], ["O", 0.5682, 0.6071, 0.7943], ["Sc", 0.8386, 0.0173, 0.6712], ["O", 0.7647, 0.7164, 0.5451], ["Sc", 0.6509, 0.3204, 0.5872], ["Sc", 0.0234, 0.6381, 0.6206], ["Ta", 0.0242, 0.46, 0.835], ["O", 0.2898, 0.8855, 0.7991], ["O", 0.6984, 0.4362, 0.8121], ["Sc", 0.9596, 0.9915, 0.8411], ["Ta", 0.3987, 0.3065, 0.8338], ["O", 0.4044, 0.5388, 0.5659], ["O", 0.6838, 0.6411, 0.6115], ["O", 0.5465, 0.1778, 0.9585], ["Ta", 0.2072, 0.9763, 0.834], ["O", 0.377, 0.4923, 0.7451], ["O", 0.4798, 0.0229, 0.8042], ["Sc", 0.576, 0.2185, 0.749], ["O", 0.7079, 0.3089, 0.6589], ["O", 0.4849, 0.9383, 0.664], ["O", 0.4975, 0.7287, 0.584], ["O", 0.2529, 0.0933, 0.7994], ["Ta", 0.8016, 0.2762, 0.7108], ["Sc", 0.5328, 0.5742, 0.5987], ["O", 0.0466, 0.8958, 0.557], ["O", 0.2138, 0.9947, 0.5763], ["Sc", 0.1751, 0.2134, 0.821], ["O", 0.0006, 0.0975, 0.5459], ["O", 0.7706, 0.5397, 0.6749], ["O", 0.6612, 0.7729, 0.7215], ["O", 0.882, 0.1605, 0.6746], ["O", 0.6921, 0.0151, 0.6494], ["O", 0.9154, 0.8381, 0.8494], ["O", 0.7437, 0.2883, 0.5392], ["Sc", 0.5883, 0.0962, 0.8388], ["Sc", 0.9336, 0.2436, 0.8071], ["Sc", 0.8882, 0.8608, 0.5697], ["O", 0.6603, 0.1724, 0.5973], ["Sc", 0.0541, 0.0179, 0.597], ["O", 0.1224, 0.3134, 0.9305], ["Ta", 0.7093, 0.6318, 0.9265], ["O", 0.2281, 0.6983, 0.7715], ["Sc", 0.9973, 0.2481, 0.6516], ["Sc", 0.3723, 0.3315, 0.7402], ["O", 0.3375, 0.9733, 0.7193], ["Ta", 0.032, 0.0275, 0.7521], ["O", 0.2493, 0.4918, 0.6205], ["Sc", 0.6306, 0.9109, 0.6889], ["O", 0.8832, 0.8769, 0.5086], ["O", 0.3092, 0.256, 0.6073], ["Sc", 0.9743, 0.3591, 0.9232], ["O", 0.1815, 0.5513, 0.7115], ["Ta", 0.173, 0.4604, 0.6672], ["Sc", 0.9215, 0.7262, 0.8098], ["O", 0.4525, 0.7795, 0.7851], ["O", 0.63, 0.081, 0.5186], ["O", 0.2382, 0.5031, 0.9317], ["O", 0.8866, 0.8695, 0.9726], ["Sc", 0.8628, 0.3661, 0.5545], ["O", 0.5696, 0.5584, 0.7152], ["O", 0.6979, 0.1658, 0.7145], ["O", 0.6286, 0.9513, 0.9591], ["O", 0.1032, 0.0682, 0.8578], ["Sc", 0.263, 0.5501, 0.7752], ["Sc", 0.8715, 0.4599, 0.6421], ["O", 0.8426, 0.503, 0.5249], ["Sc", 0.6535, 0.0278, 0.576], ["O", 0.7453, 0.9079, 0.5777], ["Sc", 0.4894, 0.6724, 0.8391], ["Sc", 0.4117, 0.8491, 0.5646], ["O", 0.4785, 0.5966, 0.8889], ["O", 0.7654, 0.0932, 0.954], ["O", 0.3554, 0.387, 0.9767]]}, "structure_after_r2scan": {"lattice_angstrom": [[13.113, 0.0, 0.0], [0.0, 13.113, 0.0], [0.0, 0.0, 33.273]], "sites_fractional": [["In", 0.9963, 0.9864, 0.5024], ["In", 0.2649, 0.2741, 0.4883], ["In", 0.9735, 0.478, 0.4839], ["In", 0.2928, 0.7794, 0.4858], ["In", 0.4846, 0.0232, 0.5027], ["In", 0.7134, 0.1978, 0.4918], ["In", 0.5045, 0.4571, 0.5095], ["In", 0.7705, 0.7862, 0.4867], ["Sb", 0.1284, 0.3811, 0.4388], ["Sb", 0.3753, 0.1312, 0.4434], ["Sb", 0.1295, 0.8809, 0.4469], ["Sb", 0.3971, 0.6135, 0.4508], ["Sb", 0.6237, 0.3635, 0.4475], ["Sb", 0.8787, 0.115, 0.4471], ["Sb", 0.6143, 0.8887, 0.4464], ["Sb", 0.8731, 0.6333, 0.4412], ["In", 0.9954, 0.2458, 0.3952], ["In", 0.2503, 0.0018, 0.3946], ["In", 0.0074, 0.7557, 0.3943], ["In", 0.2622, 0.5122, 0.3952], ["In", 0.5005, 0.2524, 0.3934], ["In", 0.7496, 0.998, 0.3955], ["In", 0.5043, 0.7493, 0.3969], ["In", 0.7457, 0.4966, 0.3954], ["Sb", 0.125, 0.125, 0.3448], ["Sb", 0.375, 0.375, 0.3448], ["Sb", 0.125, 0.625, 0.3448], ["Sb", 0.375, 0.875, 0.3448], ["Sb", 0.625, 0.125, 0.3448], ["Sb", 0.875, 0.375, 0.3448], ["Sb", 0.625, 0.625, 0.3448], ["Sb", 0.875, 0.875, 0.3448], ["In", 0.0, 0.0, 0.2956], ["In", 0.25, 0.25, 0.2956], ["In", 0.0, 0.5, 0.2956], ["In", 0.25, 0.75, 0.2956], ["In", 0.5, 0.0, 0.2956], ["In", 0.75, 0.25, 0.2956], ["In", 0.5, 0.5, 0.2956], ["In", 0.75, 0.75, 0.2956], ["Sb", 0.125, 0.375, 0.2463], ["Sb", 0.375, 0.125, 0.2463], ["Sb", 0.125, 0.875, 0.2463], ["Sb", 0.375, 0.625, 0.2463], ["Sb", 0.625, 0.375, 0.2463], ["Sb", 0.875, 0.125, 0.2463], ["Sb", 0.625, 0.875, 0.2463], ["Sb", 0.875, 0.625, 0.2463], ["In", 0.0, 0.25, 0.1971], ["In", 0.25, 0.0, 0.1971], ["In", 0.0, 0.75, 0.1971], ["In", 0.25, 0.5, 0.1971], ["In", 0.5, 0.25, 0.1971], ["In", 0.75, 0.0, 0.1971], ["In", 0.5, 0.75, 0.1971], ["In", 0.75, 0.5, 0.1971], ["Sb", 0.125, 0.125, 0.1478], ["Sb", 0.375, 0.375, 0.1478], ["Sb", 0.125, 0.625, 0.1478], ["Sb", 0.375, 0.875, 0.1478], ["Sb", 0.625, 0.125, 0.1478], ["Sb", 0.875, 0.375, 0.1478], ["Sb", 0.625, 0.625, 0.1478], ["Sb", 0.875, 0.875, 0.1478], ["In", 0.0026, 0.9969, 0.0969], ["In", 0.2466, 0.2537, 0.0999], ["In", 0.0011, 0.501, 0.0985], ["In", 0.245, 0.7563, 0.0953], ["In", 0.5027, 0.9982, 0.0985], ["In", 0.7434, 0.2515, 0.0969], ["In", 0.507, 0.4958, 0.0947], ["In", 0.7489, 0.7478, 0.098], ["Sb", 0.1291, 0.3808, 0.0494], ["Sb", 0.3637, 0.1216, 0.0519], ["Sb", 0.1169, 0.874, 0.0412], ["Sb", 0.3784, 0.6326, 0.0465], ["Sb", 0.6107, 0.355, 0.0415], ["Sb", 0.8697, 0.1199, 0.0506], ["Sb", 0.6289, 0.8772, 0.0482], ["Sb", 0.8734, 0.6195, 0.0485], ["In", 0.0001, 0.2472, 0.0067], ["In", 0.213, 0.0433, 0.9992], ["In", 0.9698, 0.7544, 0.9933], ["In", 0.2495, 0.511, 0.9992], ["In", 0.4222, 0.2641, 0.9941], ["In", 0.7714, 0.9804, 0.9962], ["In", 0.4926, 0.7674, 0.9972], ["In", 0.7799, 0.4556, 0.0053], ["O", 0.4491, 0.2039, 0.8638], ["O", 0.9849, 0.3521, 0.5233], ["O", 0.302, 0.2152, 0.9521], ["O", 0.1736, 0.8697, 0.8705], ["O", 0.2337, 0.2198, 0.8798], ["Sc", 0.4388, 0.9038, 0.8311], ["Sc", 0.2478, 0.7534, 0.8368], ["O", 0.3701, 0.7977, 0.8674], ["O", 0.7803, 0.7796, 0.7937], ["Sc", 0.2421, 0.2492, 0.6657], ["O", 0.1081, 0.0716, 0.713], ["O", 0.502, 0.3682, 0.7248], ["O", 0.9036, 0.4181, 0.8066], ["O", 0.4038, 0.6348, 0.6461], ["Sc", 0.825, 0.8477, 0.7399], ["Sc", 0.9697, 0.847, 0.6613], ["O", 0.6435, 0.1846, 0.7958], ["O", 0.2694, 0.0112, 0.942], ["Ta", 0.1084, 0.6216, 0.9257], ["O", 0.5002, 0.1028, 0.7257], ["Sc", 0.3038, 0.8814, 0.9137], ["O", 0.843, 0.2209, 0.7597], ["Sc", 0.3137, 0.8331, 0.7481], ["O", 0.9705, 0.7641, 0.7594], ["Sc", 0.1937, 0.9708, 0.6842], ["O", 0.7142, 0.5298, 0.9559], ["O", 0.3246, 0.1978, 0.7127], ["O", 0.6949, 0.3734, 0.7367], ["Sc", 0.5697, 0.4796, 0.7743], ["Sc", 0.2898, 0.6489, 0.5998], ["O", 0.8912, 0.3605, 0.6873], ["O", 0.7523, 0.4397, 0.5977], ["O", 0.1399, 0.6927, 0.5965], ["Ta", 0.7505, 0.5832, 0.5672], ["O", 0.6892, 0.9959, 0.8202], ["Sc", 0.6287, 0.4464, 0.6853], ["O", 0.2835, 0.0873, 0.6465], ["Sc", 0.6304, 0.1657, 0.6571], ["O", 0.3909, 0.0986, 0.5561], ["Ta", 0.2756, 0.1301, 0.5825], ["O", 0.52, 0.3655, 0.5655], ["Sc", 0.3346, 0.5591, 0.8888], ["O", 0.1193, 0.5239, 0.8103], ["O", 0.0165, 0.5069, 0.6558], ["Sc", 0.4152, 0.5193, 0.6872], ["Sc", 0.8251, 0.1384, 0.9039], ["Sc", 0.8785, 0.8427, 0.9143], ["O", 0.1104, 0.328, 0.6768], ["Sc", 0.5294, 0.709, 0.7473], ["O", 0.1185, 0.6197, 0.9814], ["O", 0.0925, 0.1325, 0.9773], ["O", 0.7377, 0.9731, 0.7271], ["O", 0.0223, 0.7382, 0.9283], ["O", 0.7293, 0.8139, 0.898], ["Sc", 0.0477, 0.2416, 0.5606], ["O", 0.5163, 0.4663, 0.6444], ["O", 0.3245, 0.001, 0.8699], ["O", 0.5308, 0.0021, 0.8905], ["O", 0.6019, 0.8035, 0.6488], ["O", 0.1057, 0.9174, 0.6391], ["Sc", 0.1652, 0.8406, 0.5866], ["O", 0.8216, 0.7993, 0.6824], ["O", 0.2677, 0.3307, 0.8018], ["Sc", 0.7475, 0.0809, 0.7738], ["Sc", 0.7079, 0.6966, 0.6737], ["O", 0.4842, 0.405, 0.8154], ["O", 0.943, 0.3217, 0.6024], ["O", 0.0834, 0.9627, 0.7958], ["O", 0.3271, 0.6127, 0.8304], ["O", 0.6036, 0.7236, 0.9523], ["O", 0.0482, 0.3283, 0.8442], ["O", 0.8387, 0.698, 0.9468], ["Sc", 0.5684, 0.8497, 0.9151], ["O", 0.4279, 0.8397, 0.9466], ["Sc", 0.2586, 0.3505, 0.9279], ["O", 0.9043, 0.3727, 0.9798], ["Sc", 0.3749, 0.3823, 0.5779], ["Sc", 0.357, 0.1273, 0.9097], ["O", 0.3953, 0.8921, 0.5075], ["O", 0.0895, 0.1753, 0.6175], ["O", 0.7257, 0.6014, 0.8745], ["O", 0.5357, 0.9271, 0.5728], ["O", 0.0365, 0.1686, 0.7844], ["O", 0.3142, 0.8232, 0.6189], ["O", 0.3552, 0.3764, 0.5189], ["O", 0.29, 0.3951, 0.6875], ["O", 0.5664, 0.8169, 0.8522], ["Ta", 0.4114, 0.0766, 0.6811], ["O", 0.9375, 0.7727, 0.6106], ["O", 0.4814, 0.1667, 0.6483], ["O", 0.8472, 0.4081, 0.8824], ["O", 0.9121, 0.5907, 0.835], ["O", 0.6695, 0.149, 0.8871], ["O", 0.3431, 0.4031, 0.8783], ["Sc", 0.1009, 0.1754, 0.9201], ["Sc", 0.6309, 0.7974, 0.5874], ["O", 0.8889, 0.0103, 0.7838], ["O", 0.8763, 0.5825, 0.6022], ["O", 0.8707, 0.1503, 0.8444], ["Sc", 0.3681, 0.096, 0.768], ["O", 0.9415, 0.9545, 0.712], ["Ta", 0.7922, 0.4971, 0.8445], ["O", 0.4146, 0.7626, 0.7108], ["O", 0.8793, 0.9995, 0.8994], ["O", 0.4283, 0.2359, 0.7816], ["O", 0.2739, 0.7642, 0.5482], ["O", 0.0362, 0.7152, 0.6764], ["O", 0.0335, 0.5126, 0.8962], ["Ta", 0.6067, 0.082, 0.9315], ["O", 0.9496, 0.2164, 0.9205], ["O", 0.6121, 0.5471, 0.5488], ["O", 0.1811, 0.8422, 0.7154], ["O", 0.2108, 0.6767, 0.8924], ["Sc", 0.4376, 0.7874, 0.6526], ["O", 0.1987, 0.2097, 0.5425], ["O", 0.9106, 0.9768, 0.6251], ["Sc", 0.0986, 0.7189, 0.7303], ["Sc", 0.7133, 0.8552, 0.8389], ["O", 0.5563, 0.6176, 0.7951], ["Sc", 0.8283, 0.0241, 0.6736], ["O", 0.7483, 0.7211, 0.5462], ["Sc", 0.6503, 0.3213, 0.5893], ["Sc", 0.0145, 0.6459, 0.6232], ["Ta", 0.016, 0.4707, 0.8389], ["O", 0.2803, 0.8985, 0.8037], ["O", 0.6917, 0.4543, 0.8117], ["Sc", 0.945, 0.0085, 0.8449], ["Ta", 0.3917, 0.3162, 0.8359], ["O", 0.3809, 0.5361, 0.5746], ["O", 0.6687, 0.6465, 0.6133], ["O", 0.4961, 0.157, 0.9508], ["Ta", 0.1996, 0.989, 0.8387], ["O", 0.3627, 0.5036, 0.7476], ["O", 0.4692, 0.0325, 0.8042], ["Sc", 0.5666, 0.2355, 0.7497], ["O", 0.6902, 0.3137, 0.6599], ["O", 0.4716, 0.9492, 0.668], ["O", 0.485, 0.7327, 0.5844], ["O", 0.2441, 0.1069, 0.8047], ["Ta", 0.7878, 0.2807, 0.7124], ["Sc", 0.5161, 0.5798, 0.6003], ["O", 0.037, 0.9075, 0.5593], ["O", 0.2041, 0.0073, 0.5779], ["Sc", 0.1642, 0.2265, 0.8254], ["O", 0.9943, 0.1079, 0.5477], ["O", 0.7505, 0.5441, 0.6779], ["O", 0.6503, 0.78, 0.7236], ["O", 0.8672, 0.1687, 0.6764], ["O", 0.6814, 0.0188, 0.6515], ["O", 0.912, 0.8506, 0.8516], ["O", 0.743, 0.2908, 0.5413], ["Sc", 0.5772, 0.1047, 0.8387], ["Sc", 0.9221, 0.257, 0.8095], ["Sc", 0.8806, 0.8711, 0.5733], ["O", 0.656, 0.1739, 0.5996], ["Sc", 0.0457, 0.029, 0.5993], ["O", 0.1072, 0.3254, 0.9354], ["Ta", 0.7159, 0.6515, 0.9294], ["O", 0.2175, 0.713, 0.7755], ["Sc", 0.9836, 0.2573, 0.6532], ["Sc", 0.356, 0.3422, 0.7424], ["O", 0.3244, 0.988, 0.7226], ["Ta", 0.0196, 0.039, 0.7561], ["O", 0.2191, 0.5313, 0.6349], ["Sc", 0.6178, 0.917, 0.6902], ["O", 0.8746, 0.884, 0.512], ["O", 0.2991, 0.2687, 0.6096], ["Sc", 0.9608, 0.3676, 0.9253], ["O", 0.1563, 0.5589, 0.7227], ["Ta", 0.1487, 0.4743, 0.6766], ["Sc", 0.9148, 0.7375, 0.8125], ["O", 0.44, 0.7904, 0.7882], ["O", 0.6259, 0.0851, 0.5208], ["O", 0.2282, 0.5127, 0.9336], ["O", 0.8846, 0.8862, 0.9729], ["Sc", 0.8574, 0.3767, 0.5559], ["O", 0.5531, 0.5682, 0.716], ["O", 0.6863, 0.1692, 0.7161], ["O", 0.6297, 0.9495, 0.9551], ["O", 0.0911, 0.075, 0.8634], ["Sc", 0.2524, 0.5637, 0.7792], ["Sc", 0.8563, 0.4725, 0.6452], ["O", 0.8311, 0.5129, 0.527], ["Sc", 0.6459, 0.0306, 0.5783], ["O", 0.7349, 0.9097, 0.5811], ["Sc", 0.4793, 0.6825, 0.8404], ["Sc", 0.4009, 0.8527, 0.5658], ["O", 0.4691, 0.6101, 0.891], ["O", 0.7387, 0.1106, 0.957], ["O", 0.3516, 0.3974, 0.9758]]}, "definitions": "The barrier for holes is the channel's valence edge less the insulator's, and that for electrons is the insulator's conduction edge less the channel's. By our own rule, the glass's valence edge passes over one filled level for every 20 anions, which in oxides usually puts it 0.2 to 0.7 eV under the highest, and with nitrogen can put it further. Its conduction edge passes over up to as many empty levels that are spread over fewer than ten atoms.", "notes_on_the_results": {"caveats": ["The channel has next to no gap in this calculation, and any that the real one has would lower the barrier for electrons."]}, "run_times": ["r²SCAN and HSE06 on the channel's crystal in our DFT code (8 atoms): 59 s on 16 vCPUs (AMD EPYC).", "melt, quench and vibrations of the glass with PET-MAD, 6 runs (108 atoms): 968 to 3,310 s each on 4 vCPUs (AMD EPYC, Intel Xeon).", "r²SCAN relaxation of the glass in our DFT code, 6 runs (108 atoms): 245 to 1,300 s each on 16 vCPUs (AMD EPYC, Intel Xeon).", "levels of the glass in our DFT code, once with HSE06 and twice with dielectric-dependent PBE0, 6 runs (108 atoms): 256 to 630 s each on 16 vCPUs (AMD EPYC, Intel Xeon).", "melt and quench of the insulator on the channel with PET-MAD, 10 runs (278 atoms): 1,258 to 1,585 s each on 16 vCPUs (AMD EPYC).", "r²SCAN relaxation of the stack in our DFT code, 10 runs (278 atoms): 503 to 849 s each on 16 vCPUs (AMD EPYC, Intel Xeon)."]}